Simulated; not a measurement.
{"formula": "Sr4Cu3Mn2O4S4", "space_group": "Ibam", "property": "orbital make-up of the electronic states", "method": {"name": "r²SCAN, with Löwdin's projections of the states", "program": "our DFT code", "known_error": "In our tests on 61 crystals, our DFT code and VASP agreed within 0.05 eV on a centre and 1 point on a share nine times in ten, but another choice of orbitals often changes a share by 10 to 60% of itself, and typically moves a centre by 0.1 eV, or by 0.3 for an early metal's d and 0.7 for a metal's p."}, "notes": ["Our DFT code projects the states on free atoms' orbitals, made orthogonal by Löwdin's method, and our own script averages over energy, so counts and shares are approximate.", "A shell's centre is the mean energy of the middle 80% of its filled states, over all its element's atoms, and its marks are the means around their 10% and 90% points. Its count includes its share of the bonds, so a formally empty shell has one too.", "What a shell has below the lowest energy that is counted, as in the 2s bands of N, O and F, is left out, so its count can be short.", "Energies are from the Fermi level, and states are counted down to −12 eV. A shell may have gaps between its marks, so its centre is a mean and needn't be a level. Weight in a distant band can pull a mark far out, and the centre too.", "Densities of states are of both spins, and are converged to about 5%, except beside narrow peaks and in dips. Those at the Fermi level are averaged over about 0.1 eV, so beside a steep edge they take in its tail.", "The rest of the states lies in shells that aren't named, such as most elements' outer s, or in no orbital, as between the atoms. Most metals' empty p shells aren't projected on, so their neighbours' counts and shares take in part of that weight.", "The empty d shell of Sr is projected on for the shares, and not for the counts.", "The d shell of Sr is wide enough to take in part of the neighbours' states, so its weight at the Fermi level can be too high.", "The remaining notes are on the crystal's structure and ground state.", "r²SCAN can give a metal moments that are too large, or that the real one lacks, and can choose the wrong order."], "caution": "The crystal's structure or ground state is in some doubt; see the notes after the results.", "structure": {"cell": {"a": 5.643, "b": 11.289, "c": 17.221}, "sites": [["Sr", "16k", 0.2435, 0.3763, 0.0999], ["Cu", "4a", 0, 0, 0.25], ["Cu", "8g", 0, 0.2553, 0.25], ["Mn", "8j", 0.2453, 0.1259, 0], ["O", "4c", 0, 0, 0], ["O", "4d", 0.5, 0, 0], ["O", "8j", 0.007, 0.7503, 0], ["S", "16k", 0.2419, 0.1271, 0.1718]], "relaxed_in": "r²SCAN", "starting_structure": "a calculated one from the Materials Project"}, "values": {"filled_shells": {"Cu 3d": {"electrons_per_atom": 9.8, "centre_eV": -2.4, "lower_mark_eV": -4.3, "upper_mark_eV": -1.2}, "Mn 3d": {"electrons_per_atom": 5.1, "centre_eV": -3.75, "lower_mark_eV": -6.0, "upper_mark_eV": -1.6}, "O 2p": {"electrons_per_atom": 5.2, "centre_eV": -4.5, "lower_mark_eV": -6.3, "upper_mark_eV": -2.5}, "S 3p": {"electrons_per_atom": 5.2, "centre_eV": -3.95, "lower_mark_eV": -5.8, "upper_mark_eV": -1.2}}, "states_at_the_fermi_level_per_eV_per_atom": 0.047, "mean_states_per_eV_per_atom_in_ranges_from_the_fermi_level": {"−1.5 to 0 eV": 0.42, "−0.3 to 0 eV": 0.074, "0 to 0.3 eV": 0.043, "0 to 1.5 eV": 0.073}, "shares_at_the_fermi_level_percent": {"Mn 3d": 52, "O 2p": 29, "S 3p": 5, "Cu 3d": 2, "Sr 4d": 2, "the rest": 11}, "states_at_the_fermi_level_per_eV_per_atom_of_its_element": {"Sr 4d": 0.003, "Cu 3d": 0.006, "Mn 3d": 0.21, "O 2p": 0.057, "S 3p": 0.009}}, "ground_state": {"method": "r²SCAN", "program": "our DFT code", "energy_above_hull_meV_per_atom": 21, "magnetic_order": "antiferromagnetic", "kind_of_order_is_decided_in_this_method": false}, "notes_on_the_results": {"notes": ["Within 1.5 eV of the Fermi level the density of states, per eV and atom and averaged over about 0.1 eV, is highest (0.96) at −1.15 eV. Within 1.5 eV of the Fermi level it is lowest (0.026) at +1.00 eV.", "The remaining notes are on the crystal's structure and ground state.", "The magnetic order is undecided, since the lowest states are too close to rank with confidence."]}, "run_times": {"this_property": ["Our DFT code, r²SCAN single point with density of states, 2 runs (68 atoms, 84 k-points, 288-point k-mesh for the density of states, spin-polarised): 22 to 24 min each on 16 vCPUs (AMD EPYC).", "Of these, the runs added for the analysis of the shells (methods run: r²SCAN) used 5.9 vCPU-hours.", "Of these, the runs added for the analysis of the Fermi level (methods run: r²SCAN) used 6.4 vCPU-hours.", "A calculation may also rest on runs that weren't added for it."]}}